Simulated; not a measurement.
{"formula": "Y5Rh2Ag", "space_group": "I4/mcm", "property": "plasma frequency and Fermi velocity", "method": {"name": "r²SCAN", "program": "The DFT code and BoltzTraP2 26.3.1", "known_error": "In our tests on 28 metals, its plasma frequencies missed the measured ones by 13% in the median and were mostly too high, most of all in the magnets Fe and FeSn, at 1.7 and 2.6 times the measured."}, "notes": ["BoltzTraP2 interpolated the bands from 380 irreducible k-points. The sums over the Fermi surface are at 300 K, without spin–orbit coupling. The plasma frequency is Drude's, unscreened. All electrons are taken to have one mean free path λ, which isn't calculated. Correlations that make electrons heavier are left out."], "values": {"plasma_frequency_eV": 2.13, "rms_fermi_velocity_1e5_m_per_s": 2.65, "resistivity_times_mean_free_path_1e-16_ohm_m2": 30.7, "lowest_plasma_frequency_eV": 2.08, "highest_plasma_frequency_eV": 2.15, "resistivity_times_mean_free_path_along_best_axis_1e-16_ohm_m2": 30.2, "resistivity_times_mean_free_path_along_worst_axis_1e-16_ohm_m2": 31.6}, "structure": {"cell": {"a": 7.666, "c": 13.531}, "sites": [["Y", "4c", 0, 0, 0], ["Y", "16l", 0.161, 0.661, 0.137], ["Rh", "8h", 0.3611, 0.8611, 0], ["Ag", "4a", 0, 0, 0.25]], "relaxed_in": "r²SCAN", "starting_structure": "a calculated one from the Alexandria database"}, "ground_state": {"method": "r²SCAN", "program": "dft", "energy_above_hull_meV_per_atom": 5, "magnetic_order": "none"}, "notes_on_the_results": {"notes": ["The plasma frequency is 2.15 eV in the ab plane and 2.08 along c, with a root mean square of 2.13. On their own k-mesh, these sums have 0.61 states per eV and atom at the Fermi level.", "The resistivity times λ is 30.2 × 10⁻¹⁶ Ω m² in the ab plane and 31.6 along c, with a harmonic mean of 30.7."]}, "run_times": {"this_property": ["r²SCAN single point with band energies, 7 runs (16 atoms, 5×5×5 k-mesh): from 12 s (bands at 27 k-points) to 39 s (bands at 320 k-points) on 16 vCPUs (AMD EPYC), summing to 3.2 min.", "BoltzTraP2, band interpolation and Boltzmann transport, 4 runs (16 atoms, 10 bands): from 2 s (27 irreducible k-points) to 4 s (380 irreducible k-points) on 4 vCPUs (AMD EPYC), summing to 11 s.", "Together these used 53 vCPU-minutes."]}}